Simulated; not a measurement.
{"formula": "Ba2Sr2PdAu2", "space_group": "C2/m", "property": "relaxed structure and formation energy", "method": {"name": "r²SCAN", "program": "dft", "known_error": "On alloys and other crystals with few anions or none in our tests, it missed measured formation enthalpies by 0.05 eV per atom and volumes by 1.5% on average. Its competing phases and elements may have used any of our builds. Put on one zero, their energies agreed within 0.13 meV per atom in nine of ten, but about one magnetic run in fifty ended in another state."}, "notes": ["A learned potential took the relaxation's first steps, and DFT finished it. No distortion of lower symmetry was looked for, except any that an order of spins or orbitals brings, so the crystal may be unstable against one.", "The values with spin–orbit coupling rest on a further run, with no atom moved. All the others leave it out.", "The hull is built from a list of measured and predicted phases of these elements, in the same method. Most of those were relaxed by a learned potential and then loosely by DFT, which in a few left the potential's cell as it was.", "In our tests the cohesive energies of 22 transition metals missed by 0.4 eV per atom on average, and a compound carries its elements' errors in proportion.", "The states at the Fermi level are averaged over about 0.1 eV.", "Our list of phases has no other structure of this formula, so none was compared."], "values": {"formation_energy_eV_per_atom": -0.612, "energy_above_hull_meV_per_atom": 58, "cohesive_energy_eV_per_atom": 3.27, "band_gap_eV": 0.0, "states_at_fermi_level_per_eV_per_atom": 0.6, "unenhanced_sommerfeld_coefficient_mJ_per_K2_per_mol_of_atoms": 1.42, "density_g_per_cm3": 6.18, "volume_Å3_per_atom": 36.47, "magnetic_order": "none", "formation_energy_with_spin_orbit_eV_per_atom": -0.607, "band_gap_with_spin_orbit_eV": 0.0, "states_at_fermi_level_with_spin_orbit_per_eV_per_atom": 0.53, "dimensions_of_bonding": 3, "is_polar": false, "nearest_neighbours_Å": {"Sr–Pd": 3.06, "Ba–Pd": 3.15, "Au–Au": 3.22}, "neighbours": {"Ba": "2 Pd at 3.15 Å, 4 Au (2 at 3.40 and 2 at 3.48 Å) and 1 Sr at 4.05 Å", "Sr": "1 Pd at 3.06 Å, 3 Au (2 at 3.22 and 1 at 3.28 Å), 1 Ba at 4.05 Å and 2 Sr at 4.06 Å", "Pd": "2 Sr at 3.06 Å and 4 Ba at 3.15 Å", "Au": "1 Au at 3.22 Å, 3 Sr (2 at 3.22 and 1 at 3.28 Å) and 4 Ba (2 at 3.40 and 2 at 3.48 Å)"}, "lowest_mixture_of_other_formulas": [{"formula": "Ba2Sr3Au4", "space_group": "P2_1/c", "share_of_atoms": 0.514, "formation_energy_eV_per_atom": -0.75, "structure_is_from": "Alexandria"}, {"formula": "Ba2Pd", "space_group": "R3m", "share_of_atoms": 0.257, "formation_energy_eV_per_atom": -0.452, "structure_is_from": "OQMD"}, {"formula": "Sr2PdAu", "space_group": "P2_1/m", "share_of_atoms": 0.229, "formation_energy_eV_per_atom": -0.735, "structure_is_from": "Alexandria"}], "energy_above_that_mixture_meV_per_atom": 58}, "structure": {"cell": {"a": 15.399, "b": 4.363, "c": 8.557, "beta": 117.38}, "sites": [["Ba", "4i", 0.4639, 0, 0.23], ["Sr", "4i", 0.2147, 0, 0.2791], ["Pd", "2a", 0, 0, 0], ["Au", "4i", 0.1133, 0, 0.5424]], "relaxed_in": "r²SCAN", "before_relaxation": {"source": "a calculated one from the Alexandria database", "space_group": "C2/m", "cell": {"a": 15.531, "b": 4.406, "c": 8.691, "beta": 118.21}, "sites": [["Ba", "4i", 0.4629, 0, 0.2285], ["Sr", "4i", 0.2134, 0, 0.2817], ["Pd", "2a", 0, 0, 0], ["Au", "4i", 0.1143, 0, 0.5454]]}}, "notes_on_the_results": {"notes": ["The formation energy is relative to bcc Ba, fcc Sr (ferromagnetic in r²SCAN, unlike the real metal; the moments lower that metal by about 8 meV per Sr atom), fcc Pd (ferromagnetic in r²SCAN, unlike the real metal; the moments lower that metal by about 10 meV per Pd atom) and fcc Au.", "No lower state came from starting with parallel spins."]}, "run_times": {"relaxation_and_ground_state": ["The learned potential PET-MAD, first guess at the structure, which DFT may not use (7 atoms): 17 s on 4 vCPUs (AMD EPYC).", "r²SCAN single point, 4 runs (7 atoms): from 14 s (135 k-points, light settings) to 28 s (135 k-points, spin-polarised, light settings) on 4 vCPUs (AMD EPYC), summing to 91 s.", "r²SCAN relaxation, 2 runs (7 atoms): 23 s (189 k-points, 6 steps) and 23 s (384 k-points, 5 steps) on 16 vCPUs (AMD EPYC).", "r²SCAN single point with band energies (7 atoms, 200 k-points, bands at 239 k-points): 13 s on 16 vCPUs (AMD EPYC).", "r²SCAN single point with density of states (7 atoms, 108 k-points, 864-point k-mesh for the density of states): 11 s on 16 vCPUs (AMD EPYC).", "r²SCAN+SOC single point with density of states (7 atoms, 108 k-points, 864-point k-mesh for the density of states): 33 s on 16 vCPUs (AMD EPYC).", "Together these used 35 vCPU-minutes."]}}